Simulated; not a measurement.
{"film": "amorphous SiO₂ of ordinary density, built by bond switching", "guest": "Ta", "method": "Plane-wave PAW DFT in our DFT code, at Γ, in fixed periodic cells with one added atom of the guest. Many starts were proposed by a learned potential, and r²SCAN found every structure here, with a cutoff of 330 eV, coarse grids and a held total spin. Energies are single points at those structures, with a free spin and the program's search for lower electronic states, in r²SCAN, r²SCAN+rVV10 and PBEsol at 570 eV, and in HSE06 and DD-PBE0 at 510 eV. (The cutoffs are smooth, and the program's warnings quote their upper ends, 10% higher.) Another method may prefer another site, spin or path than r²SCAN's. DD-PBE0 is PBE0 with 1/ε∞ of exact exchange, here 0.47. A full shell with a wide gap was tested for a magnetic state only in r²SCAN. There is no spin–orbit coupling, and no thermal or zero-point term. A cell's highest filled and lowest empty Kohn–Sham levels are given where they lie at the guest, shifted for its images, which can put them outside the gap.", "cells": "The film is modelled by 5 periodic cells, with no surface, which were chosen from 12 for a low energy and a wide gap. Each was built from chosen groups, with no dangling bond, by Wooten, Winer and Weaire's bond switching on our own rough springs, at a chosen 2.2 g/cm³, so its chemistry is assumed, and a deposited film has more defects. The learned potential PET-MAD-S 1.6 then relaxed each, with or without a brief anneal, and kept whichever of 50 or more local disturbances lowered it, and r²SCAN+rVV10 relaxed it to zero stress. This record uses 2 of them.", "check_against_measurements": "We found no measured energy of solution or charge level to check these against. Ten ions' bonds in silica, two silicate glasses and As₂Se₃ were a mean of 3.7% from those in X-ray absorption, and mostly too long, which missed our mark of 3%. The measured ions have compensating charges nearby, which these lack, and six are in a glass of another composition.", "known_errors": "Cells scatter by a median 0.14 eV, and in 10 trials another seed's first search moved the stablest energy by a mean of 0.15 eV (each about 6% of a typical one), and at worst by 0.65 eV. In cells four times as large, 9 energies at charge +1 moved by a mean of 0.02 eV (about 1%), 16 at +2 by 0.10 eV (2%), and 10 at higher charges by 0.25 eV (5%), and at worst by 0.53 eV. About a tenth of charged sites have a potential that is centred away from the guest, and can be further off. VASP's r²SCAN, at the same structures, differed from 21 energies of solution by a mean of 0.04 eV (1.5%). A search twice as hard found a site over 0.1 eV lower for 16 of 81 charges, and ended that much higher for 3. Real films have rarer and deeper sites, and other defects, than a few small cells do, and their density may differ.", "film_alone": {"atoms_in_a_cell": {"Si": 36, "O": 72}, "density_g_per_cm3": 2.27, "r²SCAN_permittivity_at_Γ_as_a_median_of_three_cells": {"static": 3.81, "optical": 2.13}, "gap_at_Γ_eV": {"r²SCAN": 6.45, "r²SCAN+rVV10": 6.32, "PBEsol": 5.72, "HSE06": 7.55, "DD-PBE0": 10.63}}, "definitions": "An energy of solution is that of moving one atom from its own crystal (bcc Ta, relaxed in each semilocal method on a dense mesh), or from the vacuum, to the lowest site found in a cell. Any electrons go to or from the middle of that method's gap. A real contact sets another Fermi level, and each eV higher adds the charge × 1 eV, so a negative energy needn't mean that the metal dissolves. A charge is the whole cell's, and needn't be the guest's oxidation state. Its images are corrected by Kumagai and Oba's scheme. Charges from 0 to +3 were tried. A learned potential relaxed over 100 starts in a cell, in its voids and its bonds, and at each charge r²SCAN relaxed the lowest few and some others. The guest replaces no atom, so a slow reaction with the film could end lower. A charge has values only if r²SCAN leaves no loose electron, hole or spin in the film in at least half of the cells, though the film's own bonds may take up or give a pair of electrons. A level under 0 or over the gap lies in a band. Two of the film's atoms count as bonded up to 0.33 Å over their covalent radii's sum, unless both are Si, Ge, B or P and they share two or more N, O or C neighbours. A bond is listed as broken or made only if their distance also changes by over 0.5 Å, and a metal's contacts with metals, Si or Ge aren't listed.", "stablest_charge_at_mid-gap": {"r²SCAN": "+1", "r²SCAN+rVV10": "+1", "PBEsol": "+1", "HSE06": "+1", "DD-PBE0": "+1"}, "its_mean_energy_of_solution_eV": {"from_its_crystal": {"r²SCAN+rVV10": 3.64, "PBEsol": 3.75}, "from_the_free_atom": {"r²SCAN": -4.2, "r²SCAN+rVV10": -4.67, "PBEsol": -5.18, "HSE06": -4.08, "DD-PBE0": -3.9}}, "references'_moments_μB": {"the_free_atom": 3.0}, "mean_charge_levels_over_the_valence_edge_eV": {"r²SCAN": {"+3/+2": 1.07, "+2/+1": 1.93, "+1/0": 3.22}, "r²SCAN+rVV10": {"+3/+2": 1.1, "+2/+1": 1.91, "+1/0": 3.22}, "PBEsol": {"+3/+2": 1.11, "+2/+1": 1.52, "+1/0": 3.1}, "HSE06": {"+3/+2": 1.92, "+2/+1": 2.77, "+1/0": 4.14}, "DD-PBE0": {"+3/+2": 3.51, "+2/+1": 4.81, "+1/0": 5.87}}, "methods_agree_on": {"the_stablest_charge": true, "the_sign_from_its_crystal": true, "the_sign_from_the_free_atom": true}, "by_charge": {"0": {"mean_from_its_crystal_eV": {"r²SCAN+rVV10": 3.7, "PBEsol": 4.0}, "mean_from_the_free_atom_eV": {"r²SCAN": -4.2, "r²SCAN+rVV10": -4.61, "PBEsol": -4.93, "HSE06": -3.72, "DD-PBE0": -3.34}, "r²SCAN_lowest_sites": {"cell 1": {"from_its_crystal_eV": 4.05, "the_same_in_VASP_6.6.1_eV": 4.03, "film's_bonds_changed": {"broken": {"Si–O": 3}}, "neighbours_Å": "O 1.88, O 1.90, O 1.91, O 2.10, Si 2.49", "guest's_Bader_charge_e": 2.27, "cell's_moment_μB": 1.0, "guest's_Hirshfeld_moment_μB": 0.23, "highest_filled_level": {"over_the_film's_valence_edge_eV": 3.79, "share_on_the_guest": 0.17}, "lowest_empty_level": {"over_the_film's_valence_edge_eV": 5.24, "share_on_the_guest": 0.29}, "atoms_within_3.6_Å_of_the_guest_xyz": "O 0.06 -1.12 1.50; O 1.15 1.37 0.64; O -1.80 0.52 -0.36; O 0.57 0.44 -1.97; Si 0.88 -1.41 -1.85; Si -0.20 -0.98 3.09; Si -2.89 1.54 0.29; Si 2.51 1.84 1.36; Si 1.17 1.64 -2.88"}, "cell 2": {"from_its_crystal_eV": 3.4, "film's_bonds_changed": {"broken": {"Si–O": 4}, "made": {"Si–Si": 1, "Si–O": 1}}, "neighbours_Å": "O 1.88, O 1.91, O 1.92, Si 2.61", "cell's_moment_μB": 1.0, "guest's_Hirshfeld_moment_μB": 0.78, "highest_filled_level": {"over_the_film's_valence_edge_eV": 3.31, "share_on_the_guest": 0.6}, "lowest_empty_level": {"over_the_film's_valence_edge_eV": 5.21, "share_on_the_guest": 0.57}, "atoms_within_3.6_Å_of_the_guest_xyz": "O -0.59 -1.35 -1.16; O -0.71 1.69 -0.54; O 0.85 -1.15 1.27; Si 2.25 1.33 0.02; Si 1.96 -2.32 0.98; Si -1.27 2.91 0.37; O -1.04 2.39 1.89; Si -1.67 -2.34 -1.84; O 1.90 2.72 0.85; O 1.67 -3.00 -0.46; O -0.33 0.46 -3.46"}}}, "+1": {"mean_from_its_crystal_eV": {"r²SCAN+rVV10": 3.64, "PBEsol": 3.75}, "mean_from_the_free_atom_eV": {"r²SCAN": -4.2, "r²SCAN+rVV10": -4.67, "PBEsol": -5.18, "HSE06": -4.08, "DD-PBE0": -3.9}, "r²SCAN_lowest_sites": {"cell 1": {"from_its_crystal_eV": 3.79, "the_same_in_VASP_6.6.1_eV": 3.78, "charge_correction_in_that_eV": 0.44, "film's_bonds_changed": {"broken": {"Si–O": 3}}, "neighbours_Å": "O 1.84, O 1.85, O 1.92, O 2.10", "guest's_Bader_charge_e": 2.5, "cell's_moment_μB": 0, "highest_filled_level": {"over_the_film's_valence_edge_eV": 1.45, "share_on_the_guest": 0.3}, "lowest_empty_level": {"over_the_film's_valence_edge_eV": 3.06, "share_on_the_guest": 0.13}, "atoms_within_3.6_Å_of_the_guest_xyz": "O -0.61 -1.51 -0.85; O -1.51 0.53 0.94; O 1.60 0.04 1.06; O 1.28 0.38 -1.62; Si 0.09 1.54 -2.10; O 0.33 -1.66 2.46; Si 1.76 -0.85 2.42; O 0.14 1.96 2.68; Si 2.62 -0.51 -2.06; Si -1.67 -2.69 -1.22; Si -2.88 1.35 1.24; O 2.40 -1.97 -1.45; O 0.94 3.26 0.47"}, "cell 2": {"charge_correction_in_that_eV": 0.45, "film's_bonds_changed": {"broken": {"Si–O": 2}}, "neighbours_Å": "O 1.83, O 1.91, O 2.13, O 2.17, O 2.19, Si 2.51", "guest's_Bader_charge_e": 2.3, "cell's_moment_μB": 0, "highest_filled_level": {"over_the_film's_valence_edge_eV": 1.88, "share_on_the_guest": 0.37}, "lowest_empty_level": {"over_the_film's_valence_edge_eV": 4.13, "share_on_the_guest": 0.62}, "atoms_within_3.6_Å_of_the_guest_xyz": "O 0.25 -0.73 1.66; O -1.85 -0.21 -0.43; O 1.95 0.54 -0.66; O 0.26 2.16 -0.03; O 0.23 -0.21 -2.17; Si 1.71 -1.07 -1.49; Si 1.74 2.15 -0.88; Si -2.57 0.67 -1.62; Si -1.27 2.91 -0.35; O -1.77 2.10 -1.65; Si 0.52 -2.15 2.44; Si -0.76 -0.61 -3.42; O -2.32 2.60 0.79; O 0.55 -3.31 1.31"}}}, "+2": {"mean_from_its_crystal_eV": {"r²SCAN": 5.01, "r²SCAN+rVV10": 4.88, "PBEsol": 5.09}, "mean_from_the_free_atom_eV": {"r²SCAN": -2.91, "r²SCAN+rVV10": -3.42, "PBEsol": -3.84, "HSE06": -3.07, "DD-PBE0": -3.39}, "r²SCAN_lowest_sites": {"cell 1": {"from_its_crystal_eV": 5.15, "the_same_in_VASP_6.6.1_eV": 5.2, "charge_correction_in_that_eV": 1.7, "film's_bonds_changed": {"broken": {"Si–O": 1}}, "neighbours_Å": "O 1.83, O 2.09, O 2.14, O 2.20, Si 2.58", "guest's_Bader_charge_e": 1.96, "cell's_moment_μB": 1.0, "guest's_Hirshfeld_moment_μB": 0.81, "highest_filled_level": {"over_the_film's_valence_edge_eV": 0.48, "share_on_the_guest": 0.69}, "lowest_empty_level": {"over_the_film's_valence_edge_eV": 2.26, "share_on_the_guest": 0.64}, "atoms_within_3.6_Å_of_the_guest_xyz": "O -1.08 -0.87 1.19; O 0.67 1.85 0.72; O 0.94 0.02 -1.92; O 0.16 -2.00 -0.89; Si -2.19 1.33 -0.23; Si 0.76 -1.60 -2.39; Si -1.87 -2.34 1.17; O -1.92 2.49 0.89; Si -0.47 3.17 1.00; Si 2.18 2.06 1.53; Si 0.53 -3.36 0.04; O -3.49 0.48 0.16; O -2.31 2.18 -1.59; Si 1.25 1.22 -3.12; O -0.57 -3.32 1.21"}, "cell 2": {"from_its_crystal_eV": 4.88, "charge_correction_in_that_eV": 1.74, "film's_bonds_changed": {"broken": {"Si–O": 3}, "made": {"Si–Si": 1, "Si–O": 1}}, "neighbours_Å": "O 1.80, O 1.83, O 2.10, O 2.25", "guest's_Bader_charge_e": 2.51, "cell's_moment_μB": 1.0, "guest's_Hirshfeld_moment_μB": 0.79, "highest_filled_level": {"over_the_film's_valence_edge_eV": 0.22, "share_on_the_guest": 0.66}, "lowest_empty_level": {"over_the_film's_valence_edge_eV": 2.19, "share_on_the_guest": 0.65}, "atoms_within_3.6_Å_of_the_guest_xyz": "O -0.52 -0.96 -1.44; O 1.21 -1.10 0.84; O 0.84 1.68 -0.94; O -0.57 1.97 0.93; Si -0.37 2.82 -0.49; O -2.01 -2.04 0.79; O -1.02 0.52 2.83; Si 2.35 -2.21 0.29; Si 2.61 1.80 -0.66; O -1.73 2.48 -1.23; Si -1.49 1.99 2.34; Si -1.30 -2.09 -2.41; O 1.95 -2.65 -1.19"}}}, "+3": {"mean_from_its_crystal_eV": {"r²SCAN": 7.17, "r²SCAN+rVV10": 6.94, "PBEsol": 6.84}, "mean_from_the_free_atom_eV": {"r²SCAN": -0.75, "r²SCAN+rVV10": -1.36, "PBEsol": -2.1, "HSE06": -1.22, "DD-PBE0": -1.58}, "r²SCAN_lowest_sites": {"cell 1": {"from_its_crystal_eV": 7.27, "the_same_in_VASP_6.6.1_eV": 7.34, "charge_correction_in_that_eV": 3.61, "film's_bonds_changed": {"broken": {"Si–O": 3}, "made": {"Si–O": 2}}, "neighbours_Å": "O 1.82, O 1.82, O 1.85, O 2.18, O 2.23", "guest's_Bader_charge_e": 2.98, "cell's_moment_μB": 0, "highest_filled_level": {"over_the_film's_valence_edge_eV": -2.24, "share_on_the_guest": 0.0}, "lowest_empty_level": {"over_the_film's_valence_edge_eV": 1.54, "share_on_the_guest": 0.6}, "atoms_within_3.6_Å_of_the_guest_xyz": "O -1.77 0.06 0.39; O -0.06 -0.33 -1.79; O 0.61 1.74 0.19; O 0.93 -1.97 0.08; O 1.13 -0.45 1.87; Si 1.92 -1.88 1.40; Si -3.26 -0.45 -0.27; O -1.14 -2.98 -0.93; Si 1.39 2.82 1.18; Si 0.45 -1.27 -3.10; Si 0.44 -3.21 -1.02"}, "cell 2": {"from_its_crystal_eV": 7.07, "charge_correction_in_that_eV": 3.88, "film's_bonds_changed": {"broken": {"Si–O": 2}}, "neighbours_Å": "O 1.78, O 1.84, O 2.00, O 2.11, O 2.20, O 2.29", "guest's_Bader_charge_e": 3.0, "cell's_moment_μB": 0, "lowest_empty_level": {"over_the_film's_valence_edge_eV": 1.12, "share_on_the_guest": 0.57}, "atoms_within_3.6_Å_of_the_guest_xyz": "O 0.32 -1.60 0.71; O -1.44 -0.36 -1.09; O 1.45 -0.09 -1.37; O -0.89 1.17 1.52; O 0.23 1.97 -0.95; O 1.54 0.87 1.45; Si 1.56 1.52 -1.91; Si 0.46 1.74 2.41; O -2.37 2.16 -0.24; Si -1.36 2.54 -1.42; Si -2.59 1.54 1.23; Si -2.29 0.08 -2.51; Si 0.57 -3.13 1.35; O -3.23 0.09 1.27; O -1.72 1.60 -2.68"}}}}, "run_times": ["relaxations with a learned potential, and not DFT, 16 runs (109 atoms): 7 to 31 s each on one shared H100.", "relaxations at each charge, in r²SCAN at the searches' cutoff, in our DFT code, 2 runs (109 atoms): 160 to 184 s each on one H100.", "single points in r²SCAN, then r²SCAN+rVV10, then PBEsol, with the search for lower states, in our DFT code, 10 runs (108 to 109 atoms): 51 to 514 s each on 8 vCPUs (AMD EPYC, AMD EPYC 9755).", "single points in HSE06, then DD-PBE0, with the search for lower states, in our DFT code, 2 runs (108 atoms): 14 to 21 s each on one H200.", "relaxations at each charge, in r²SCAN at the searches' cutoff, in our DFT code, 2 runs (109 atoms): 694 to 1,561 s each on 4 vCPUs (AMD EPYC 9755).", "single points in HSE06, then DD-PBE0, with the search for lower states, in our DFT code, 8 runs (109 atoms): 30 to 53 s each on one H100.", "relaxations of the film with the guest taken out, in r²SCAN at the searches' cutoff, in our DFT code, 2 runs (108 atoms): 401 to 554 s each on 4 vCPUs (AMD EPYC 9755).", "single points in r²SCAN, with the search for lower states, in our DFT code, 2 runs (108 atoms): 127 to 136 s each on 8 vCPUs (AMD EPYC 9755).", "the free atom in r²SCAN, in our DFT code (1 atoms): 185 s on 8 vCPUs (Intel Xeon).", "the free atom in r²SCAN+rVV10, in our DFT code (1 atoms): 312 s on 8 vCPUs (Intel Xeon).", "the free atom in PBEsol, in our DFT code (1 atoms): 91 s on 8 vCPUs (AMD EPYC).", "the free atom in HSE06, in our DFT code (1 atoms): 146 s on 8 vCPUs (AMD EPYC).", "the free atom in DD-PBE0, in our DFT code (1 atoms): 393 s on 8 vCPUs (AMD EPYC 9755).", "the guest's own crystal, relaxed in r²SCAN, in our DFT code (1 atoms): 25 s on 8 vCPUs (Intel Xeon).", "the guest's own crystal, relaxed in r²SCAN+rVV10, in our DFT code (1 atoms): 25 s on 8 vCPUs (Intel Xeon).", "the guest's own crystal, relaxed in PBEsol, in our DFT code (1 atoms): 19 s on 8 vCPUs (AMD EPYC)."]}